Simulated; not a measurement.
{"formula": "LaYCu2", "space_group": "Amm2", "property": "plasma frequency and Fermi velocity", "method": {"name": "r²SCAN", "program": "The DFT code and BoltzTraP2 26.3.1", "known_error": "In our tests on 28 metals, its plasma frequencies missed the measured ones by 13% in the median and were mostly too high, most of all in the magnets Fe and FeSn, at 1.7 and 2.6 times the measured."}, "notes": ["BoltzTraP2 interpolated the bands from 941 irreducible k-points. The sums over the Fermi surface are at 300 K, without spin–orbit coupling. The plasma frequency is Drude's, unscreened. All electrons are taken to have one mean free path λ, which isn't calculated. Correlations that make electrons heavier are left out."], "caution": "The crystal's structure or ground state is in some doubt; see the notes after the results.", "values": {"plasma_frequency_eV": 3.24, "rms_fermi_velocity_1e5_m_per_s": 3.54, "resistivity_times_mean_free_path_1e-16_ohm_m2": 17.8, "lowest_plasma_frequency_eV": 2.82, "highest_plasma_frequency_eV": 3.56, "resistivity_times_mean_free_path_along_best_axis_1e-16_ohm_m2": 15.7, "resistivity_times_mean_free_path_along_worst_axis_1e-16_ohm_m2": 21.7}, "structure": {"cell": {"a": 4.552, "b": 3.885, "c": 10.526}, "sites": [["La", "2a", 0, 0, 0], ["Y", "2b", 0.5, 0, 0.2786], ["Cu", "2a", 0, 0, 0.7117], ["Cu", "2b", 0.5, 0, 0.5777]], "relaxed_in": "r²SCAN", "starting_structure": "a calculated one from the Alexandria database"}, "ground_state": {"method": "r²SCAN", "program": "dft", "energy_above_hull_meV_per_atom": 32, "magnetic_order": "none"}, "notes_on_the_results": {"notes": ["The plasma frequency is 3.56 eV along b, 3.30 along a and 2.82 along c, with a root mean square of 3.24. On their own k-mesh, these sums have 0.75 states per eV and atom at the Fermi level.", "The resistivity times λ is 15.7 × 10⁻¹⁶ Ω m² along b, 17.1 along a and 21.7 along c, with a harmonic mean of 17.8.", "The remaining notes are on the crystal's structure and ground state.", "Learned potentials relaxed some other structures of this formula and put them higher, and DFT didn't calculate them, so one may still be lower."]}, "run_times": {"this_property": ["r²SCAN single point with band energies, 4 runs (4 atoms, 480 k-points): from 22 s (bands at 144 k-points) to 31 s (bands at 320 k-points) on 4 vCPUs (AMD EPYC), summing to 1.8 min.", "r²SCAN single point with band energies (4 atoms, 480 k-points, bands at 941 k-points): 14 s on 16 vCPUs (AMD EPYC).", "BoltzTraP2, band interpolation and Boltzmann transport, 3 runs (4 atoms, 5 bands): from 4 s (144 irreducible k-points) to 8 s (941 irreducible k-points) on 4 vCPUs (AMD EPYC), summing to 17 s.", "Together these used 12 vCPU-minutes."]}}